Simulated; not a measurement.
{"formula": "MnAu2I4", "space_group": "I-42m", "property": "band gap", "method": {"name": "HSE06, without phonons or spin–orbit coupling, but for the values that name the coupling", "program": "dft", "known_error": "We have no test on such magnets, and in our tests on 44 magnetic insulators of 3d metals HSE06 missed the measured gap by 0.7 eV on average."}, "notes": ["Whether the gap is direct is judged in the zone of the magnetic cell, which is twice as large as the crystal's primitive cell and folds its bands.", "That is with the moments along c, and is only an estimate, since a magnet's band edges may be other states in the two methods.", "The remaining notes are on the crystal's structure and ground state.", "r²SCAN+U+rVV10 can choose the wrong magnetic order, or give one to a crystal that really has none."], "values": {"band_gap_eV": 2.2, "gap_type": "direct", "least_direct_gap_eV": 2.2, "band_gap_with_spin_orbit_eV": 2.02, "sizes_of_the_largest_moments_within_atomic_spheres_μB": {"Mn": 4.53}}, "structure": {"cell": {"a": 6.377, "c": 11.92}, "sites": [["Mn", "2a", 0, 0, 0], ["Au", "4d", 0, 0.5, 0.25], ["I", "8i", 0.2627, 0.2627, 0.114]], "relaxed_in": "r²SCAN+U+rVV10 (U = 1.7 eV on Mn)", "starting_structure": "a calculated one from the Alexandria database"}, "ground_state": {"method": "r²SCAN+U+rVV10", "program": "dft", "energy_above_hull_meV_per_atom": 138, "band_gap_eV": 1.5, "band_gap_with_spin_orbit_eV": 1.33, "magnetic_order": "antiferromagnetic"}, "notes_on_the_results": {"notes": ["The gap with spin–orbit coupling is HSE06's, less the 0.18 eV that the coupling takes from the gap in r²SCAN+U+rVV10 on this structure."]}, "run_times": {"this_property": ["HSE06 single point with band energies (14 atoms, 18 k-points, bands at 3 k-points, spin-polarised): 1.9 min on 16 vCPUs (Intel Xeon)."]}}